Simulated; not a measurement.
{"step": "BC* → B* + C*", "face": "TaSi₂(10-12)", "about": "Part of a survey of atoms and small clusters of C, B, Si and P, some with N or O, which a precursor or co-reactant might leave in the thermal atomic layer deposition of TaSi2 on itself. The slab was cut from the crystal at rev-vdW-DF2's lattice (a = 4.800, c = 6.586 Å), and is 7.6 Å thick, with its lowest 52% of atoms held and Si outermost. In rev-vdW-DF2 it had the lowest surface energy of 24 endings of 6 low-index faces that aren't polar, each in its smallest cell, at chemical potentials midway between those of the film's equilibria with its two neighbouring solids. In rev-vdW-DF2's tests of this slab with Cl, CO and an adatom, a finer k-mesh than the energies' moved an energy of adsorption by up to 0.009 eV (0.6%), a wider cell (where the site was the same) by 0.01 eV (0.7%), and more held layers by 0.06 eV (3.8%), where the percentages are of those energies' mean size.", "method": "Plane-wave PAW DFT in our DFT code. rev-vdW-DF2 made the structures and vibrations, from starts that learned potentials proposed, and r²SCAN+rVV10, optB88-vdW and RPBE are single points on those structures. optB88-vdW is close kin to rev-vdW-DF2, so their agreement shows little, and RPBE has no dispersion, so it binds large fragments too weakly. A star marks what is adsorbed. Each fragment is alone in its cell on a clean face, where a film that grows is crowded and rough. Energies are electronic, with no zero-point energy unless they say so. The slab is Ta27Si60, with its lowest 45 atoms held, in a cell of 1.53 nm² by 22.5 Å, with a dipole correction. Its k-mesh is 2×2 shifted for structures and 3×3 shifted for energies, which are extrapolated from a Gaussian smearing of 0.2 eV. Each energy had a search for lower electronic states. rev-vdW-DF2's also tested for a magnet, and the other methods have spin only where it found one. Wavenumbers are with the slab held still, so by the reduced mass the stretch of a bond to one of its atoms is too low, by up to about half where that atom is much the lighter. Reactants and products are each at their lowest found, and apart, from runs that aren't among those timed here. Atoms count as bonded within 1.22 times the sum of their covalent radii plus 0.1 Å, and hollows of different stacking aren't told apart.", "search": "The learned potential PET-MAD began 18 scans and 40 guesses with the bonds half made, and refined the lowest, which it also tried at 24 other places. Another learned potential climbed from 32 copies of the lowest tops. DFT tried 2 of the lowest paths, and a lower one may exist. Moves between sites and conformers are taken to be faster than the step. One calculator jumped between all these structures, which is the likely cause of any warning on its trajectory's energy.", "known_errors": ["Against 15 barriers of small molecules on Ru, Rh, Ir and NiAl, derived from measurements (three are those of functionals that match molecular beams, one of them RPBE), the mean absolute error was 0.41 eV (46% of the mean size) in rev-vdW-DF2, 0.50 (55%) in r²SCAN+rVV10, 0.35 (39%) in optB88-vdW and 0.16 (18%) in RPBE. On average rev-vdW-DF2 put the 7 from the gas 0.56 eV (77%) too low, the 5 splittings on the surface 0.29 eV (31%) too low and the 3 recombinations 0.28 eV (22%) too high. In rev-vdW-DF2, 29 differences between them of over 0.2 eV (0.87 on average) were 58% off, and 86% had the right sign. So rev-vdW-DF2 missed our pass mark (0.2 eV and 25%, with differences under 50% off and 85% right in sign). RPBE met it. Trends between faces are barely tested. No measured case had a halogen, a precursor or a large ligand, or was on Mo or a silicide.", "No measured case had B, Si, P, a bare cluster or a C–C scission, and the error in an energy of formation grows with each atom.", "A random 162 steps were searched again on PET-MAD alone, about three times as hard and from another seed. In rev-vdW-DF2 its top was over 0.1 eV lower (about 14% of a typical barrier) in 24, and that much higher in 11. Only 10 of the lower ones were converged saddles that lead to the products, and those were at most 0.5 eV lower.", "As a test of the program alone, VASP made r²SCAN+rVV10 single points on the same structures for 1099 steps of smaller fragments without spin. Its barriers differed from our DFT code's by a mean 0.004 eV (0.6% of their mean size), and by at most 0.03."], "outcome": "The top is a saddle that was converged on DFT's forces, with a negative curvature along its mode. DFT relaxations from its two sides gave the structures before and after it. Those could stop at 0.05 eV/Å, so either may be a shelf and no true minimum.", "top_above_the_reactants_eV": {"rev-vdW-DF2": 1.53, "r²SCAN+rVV10": 1.66, "optB88-vdW": 1.56, "RPBE": 1.55, "range": "0.13 eV, 8% of their mean size (0.13 eV without RPBE)"}, "reaction_energy_eV": {"rev-vdW-DF2": 0.52, "r²SCAN+rVV10": 0.54, "optB88-vdW": 0.49, "RPBE": 0.58, "range": "0.09 eV, 17% of their mean size (0.05 eV without RPBE)", "signs": "agree"}, "rates": {"about": "By transition-state theory, at kT/h over the highest in free energy of the top and the two sides, with no tunnelling, diffusion or count of equivalent paths. Where two fragments meet, a constant is per site, and is to be multiplied by both coverages. The adsorbate's atoms vibrate harmonically on a rigid slab, with imaginary modes and those under 50 cm⁻¹ raised to that, which understates the entropy of what is loosely bound.", "°C": [200, 300, 400], "forward": {"rev-vdW-DF2_zero_point_change_to_the_top_eV": -0.04, "rev-vdW-DF2_prefactor_over_the_top_at_300_°C_per_s": "5.7e+12", "log10_rate_constant_per_s": {"rev-vdW-DF2": [-3.2, -0.4, 1.6], "r²SCAN+rVV10": [-4.5, -1.4, 0.7], "optB88-vdW": [-3.5, -0.6, 1.4], "RPBE": [-3.3, -0.5, 1.5], "range": [1.3, 1.0, 0.9], "range_without_RPBE": [1.3, 1.0, 0.9]}}, "backward": {"rev-vdW-DF2_zero_point_change_to_the_top_eV": -0.03, "rev-vdW-DF2_prefactor_over_the_top_at_300_°C_per_s": "7.1e+12", "log10_rate_constant_per_s": {"rev-vdW-DF2": [2.4, 4.2, 5.5], "r²SCAN+rVV10": [1.3, 3.3, 4.8], "optB88-vdW": [1.8, 3.7, 5.1], "RPBE": [2.8, 4.6, 5.9], "range": [1.5, 1.3, 1.1], "range_without_RPBE": [1.1, 0.9, 0.7]}}}, "in_rev-vdW-DF2": {"apart": {"BC*": "B to 2 Ta; C to 2 Si and 1 Ta", "B*": "B to 3 Si and 3 Ta", "C*": "C to 1 Si and 2 Ta"}, "along_the_path": {"before": {"eV_against_the_top_on_the_structures_mesh": -1.33, "parting_B1–C2_Å": 1.46, "bonded": "B to 2 Si and 2 Ta; C to 1 Si and 2 Ta"}, "top": {"eV_against_the_top_on_the_structures_mesh": 0.0, "parting_B1–C2_Å": 2.15, "bonded": "B to 3 Si and 3 Ta; C to 1 Si and 2 Ta"}, "after": {"eV_against_the_top_on_the_structures_mesh": -0.18, "parting_B1–C2_Å": 2.74, "bonded": "B to 3 Si and 3 Ta; C to 1 Si and 2 Ta"}}, "at_the_top": {"bonds_to_the_slab_Å": {"B1–Si(s)": [2.0, 2.04, 2.04], "B1–Ta(s)": [2.42, 2.51, 2.75], "C2–Si(s)": [1.83], "C2–Ta(s)": [2.08, 2.11]}, "bader_charge_e": -3.07, "bader_charges_e": {"B1": -1.39, "C2": -1.68}, "work_function_eV": {"clean": 4.94, "with_it": 4.88}, "d_band_centre_of_the_bonded_atoms_when_clean_eV": 0.61, "largest_move_of_a_slab_atom_Å": 0.32, "wavenumbers_cm-1": "184i 449 504 536 547 606", "structure_Å": "B1 0.00 0.00 -0.23; C2 1.79 1.00 0.43; Si(s) 0.17 -0.23 -2.20; Ta(s) 0.92 2.17 -1.10; Ta(s) -2.21 -1.31 -1.21; Ta(s) 2.28 -0.66 -0.73; Si(s) -1.63 1.22 -0.25; Si(s) 0.02 -2.01 0.17; Si(s) 3.39 1.86 0.21"}}, "notes_on_the_results": {"doubts": ["C* moves an atom of the slab by 0.83 Å, so it doesn't simply lie on the face as that was cut."]}, "run_times": ["a search for a fragment's poses with the learned potential PET-MAD (89 atoms): 199 s on 16 vCPUs (Intel Xeon).", "a search for a step's saddles with the learned potential PET-MAD (89 atoms): 632 s on 16 vCPUs (Intel Xeon).", "rev-vdW-DF2 search for a saddle and its ends in our DFT code, with the learned potential PET-MAD choosing the steps (89 atoms): 1,525 s on 16 vCPUs (Intel Xeon).", "rev-vdW-DF2 relaxation of a slab in our DFT code (87 atoms): 36 s on 16 vCPUs (AMD EPYC).", "rev-vdW-DF2 single point on a slab in our DFT code, with a search for lower electronic states, 3 runs (87 to 89 atoms): 24 to 297 s each on 16 vCPUs (AMD EPYC).", "r²SCAN+rVV10 single point on a slab in our DFT code, with a search for lower electronic states, 2 runs (87 to 89 atoms): 109 to 427 s each on 16 vCPUs (AMD EPYC, Intel Xeon).", "optB88-vdW single point on a slab in our DFT code, with a search for lower electronic states, 2 runs (87 to 89 atoms): 45 to 60 s each on 16 vCPUs (AMD EPYC).", "RPBE single point on a slab in our DFT code, with a search for lower electronic states, 2 runs (87 to 89 atoms): 39 to 117 s each on 16 vCPUs (AMD EPYC, Intel Xeon).", "searches for saddles and their ends with a learned potential, and not DFT (89 atoms): 6 s on one shared H100.", "rev-vdW-DF2 force constants of an adsorbate by finite differences in our DFT code (89 atoms): 471 s on 16 vCPUs (Intel Xeon)."]}